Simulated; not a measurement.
{"formula": "YFeSi", "space_group": "Pnma", "property": "orbital make-up of the electronic states", "method": {"name": "r²SCAN, with Löwdin's projections of the states", "program": "our DFT code", "known_error": "In our tests on 61 crystals, our DFT code and VASP agreed within 0.05 eV on a centre and 1 point on a share nine times in ten, but another choice of orbitals often changes a share by 10 to 60% of itself, and typically moves a centre by 0.1 eV, or by 0.3 for an early metal's d and 0.7 for a metal's p."}, "notes": ["Our DFT code projects the states on free atoms' orbitals, made orthogonal by Löwdin's method, and our own script averages over energy, so counts and shares are approximate.", "A shell's centre is the mean energy of the middle 80% of its filled states, over all its element's atoms, and its marks are the means around their 10% and 90% points. Its count includes its share of the bonds, so a formally empty shell has one too.", "Energies are from the Fermi level, and states are counted down to −12 eV, or −17 for Y 4d and Si 3p. A shell may have gaps between its marks, so its centre is a mean and needn't be a level. Weight in a distant band can pull a mark far out, and the centre too.", "Densities of states are of both spins, and are converged to about 5%, except beside narrow peaks and in dips. Those at the Fermi level are averaged over about 0.1 eV, so beside a steep edge they take in its tail.", "The rest of the states lies in shells that aren't named, such as most elements' outer s, or in no orbital, as between the atoms. Most metals' empty p shells aren't projected on, so their neighbours' counts and shares take in part of that weight.", "The d shell of Y is wide enough to take in part of the neighbours' states, so its weight in the filled states and at the Fermi level can be too high.", "The remaining notes are on the crystal's structure and ground state.", "r²SCAN puts the magnetic metals Cr, Fe and Co too low in energy beside many of their compounds, so one that has been made can seem unstable, most of all where that element is among its competing phases.", "r²SCAN can give a metal moments that are too large, or that the real one lacks, and can choose the wrong order."], "caution": "The crystal's structure or ground state is in some doubt; see the notes after the results.", "structure": {"cell": {"a": 6.887, "b": 4.059, "c": 7.73}, "sites": [["Y", "4c", -0.01, 0.25, 0.186], ["Fe", "4c", 0.3508, 0.25, 0.9366], ["Si", "4c", 0.2069, 0.25, 0.6059]], "relaxed_in": "r²SCAN", "starting_structure": "a calculated one from the Open Quantum Materials Database"}, "values": {"filled_shells": {"Y 4d": {"electrons_per_atom": 2.3, "centre_eV": -2.4, "lower_mark_eV": -6.8, "upper_mark_eV": -0.5}, "Fe 3d": {"electrons_per_atom": 6.7, "centre_eV": -2.76, "lower_mark_eV": -4.2, "upper_mark_eV": -0.8}, "Si 3p": {"electrons_per_atom": 3.3, "centre_eV": -2.9, "lower_mark_eV": -4.8, "upper_mark_eV": -1.1}}, "states_at_the_fermi_level_per_eV_per_atom": 0.39, "mean_states_per_eV_per_atom_in_ranges_from_the_fermi_level": {"−1.5 to 0 eV": 0.72, "−0.3 to 0 eV": 0.4, "0 to 0.3 eV": 0.59, "0 to 1.5 eV": 0.78}, "shares_at_the_fermi_level_percent": {"Fe 3d": 48, "Y 4d": 32, "Si 3p": 10, "the rest": 10}, "states_at_the_fermi_level_per_eV_per_atom_of_its_element": {"Y 4d": 0.37, "Fe 3d": 0.56, "Si 3p": 0.12}}, "ground_state": {"method": "r²SCAN", "program": "our DFT code", "energy_above_hull_meV_per_atom": 79, "magnetic_order": "antiferromagnetic"}, "notes_on_the_results": {"notes": ["Within 1.5 eV of the Fermi level the density of states, per eV and atom and averaged over about 0.1 eV, is highest (1.20) at +0.85 eV. It stays above half of that from +0.18 to +1.08 eV. Within 1.5 eV of the Fermi level it is lowest (0.36) at −0.10 eV.", "The remaining notes are on the crystal's structure and ground state.", "Another structure of this formula, one built by analogy with a form of TbFeSi, in space group P4/nmm, lies 24 meV per atom below the crystal."]}, "run_times": {"this_property": ["Our DFT code, r²SCAN single point with density of states (12 atoms, 225 k-points, 1,440-point k-mesh for the density of states, spin-polarised): 3.5 min on 16 vCPUs (Intel Xeon)."]}}